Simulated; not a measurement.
{"formula": "TmAgSe2", "space_group": "P2_12_12_1", "property": "point defect", "of": {"defect": "Ag on Tm's site"}, "method": {"name": "HSE06 supercell at one k-point, with the atoms held where r²SCAN left them after a search in PBEsol, and corrected for its size", "program": "VASP 6.6.1, with our DFT code for the band gap and the permittivities, and pydefect 0.10.1 for the correction"}, "notes": ["Charges from +2 to −4 were calculated, in a supercell of 64 atoms whose images lie 10.8 Å apart. There, at one mean-value k-point, away from Γ, VASP relaxed 23 defect structures with PBEsol, and then, with r²SCAN, the best at each charge that the defect held. A relaxation stops, often at its first step in the second functional, once it is predicted to gain under 4 meV more in the first or 8 meV in the second, and that gain is counted. One that runs out of steps may have up to 50 meV left. The size correction (after Kumagai and Oba) uses a static permittivity of 14.7 to 17.6 by axis.", "VASP then ran HSE06 on four of the defect's structures and on the perfect cell, with the atoms held. Those are the states that were stable in r²SCAN or might become so, with any other spin that lay lowest in PBEsol but that neither of the two could hold, and the hybrid hasn't tested any other charge. The valence-band top is the perfect cell's highest level, moved by r²SCAN's step from its k-point to the true top, and the gap of 2.1 eV is HSE06's by our DFT code. The 4f electrons of Tm are held in the core, so any band edge, level or trapping that they would bring is left out.", "Where Ag has a partly filled d or f shell, its levels are less sure, since its structures and spins come from semilocal functionals, and a hybrid too can misplace such a shell.", "Each charge's spin was chosen at a k-point that splits degenerate levels, and in PBEsol unless another came close there, so a higher one may be the true one. Only the nearest neighbours are listed, so longer bonds may be left out.", "The remaining notes are on the crystal's structure and ground state.", "Tm is calculated as trivalent, with its 4f electrons held in the core, so their moment and levels are left out. Its PAW file is pslibrary's, regenerated with an added f projector that was set by agreement with VASP.", "Tm's empty 4f level may really lie below the conduction band, and narrow the gap.", "r²SCAN puts Cu's and Ag's filled d levels too high, so such a compound's gap is typically 0.6 to 1.1 eV too narrow, and can close."], "caution": "Some of these results are doubtful; see the notes after them.", "structure": {"cell": {"a": 4.169, "b": 6.803, "c": 13.614}, "sites": [["Ag", "4a", 0.0122, 0.208, 0.3761], ["Tm", "4a", 0.2275, 0.7098, 0.3715], ["Se", "4a", 0.2271, 0.585, 0.7258], ["Se", "4a", 0.2324, 0.9846, 0.5276]], "relaxed_in": "r²SCAN", "starting_structure": "a calculated one from the Materials Project"}, "values": {"host_band_gap_eV": 2.05, "stable_charges": [0, -1, -2], "transition_levels": [{"charges": "0/-1", "above_valence_band_eV": null, "below_conduction_band_eV": null}, {"charges": "-1/-2", "above_valence_band_eV": null, "below_conduction_band_eV": null}]}, "ground_state": {"method": "r²SCAN", "program": "our DFT code", "energy_above_hull_meV_per_atom": 5, "magnetic_order_without_4f_moments": "none"}, "notes_on_the_results": {"notes": ["A carrier is widely spread in the hybrid. In so small a cell its exchange with itself and the size correction then make its level too deep, so that isn't settled. In our tests such acceptors came out 0.15 to 0.35 eV deeper than measured.", "As the Fermi level rises through the gap, the defect's charge goes from 0 to −1, then −2. (0/−1) isn't settled, and came out 0.03 eV above the valence-band top and 2.02 eV below the conduction-band bottom. (−1/−2) isn't settled, and came out 0.30 eV above the valence-band top and 1.75 eV below the conduction-band bottom. No positive state was found to be stable in the gap (though the crossing (+1/0) lies only 0.09 eV inside the valence band).", "Counting from the valence-band top, the study from r²SCAN's energies, in the same gap, has (0/−1) not settled; (−1/−2) at 0.22 eV.", "At a charge of −2, it has 4 Se at 2.65 to 2.95 Å, where Tm had 6 Se at 2.81 to 2.84 Å (of which 2 Se are now 3.30 to 3.55 Å away), and lies 0.7 Å off the site. At a charge of −1, with one unpaired electron, it has 4 Se at 2.62 to 3.06 Å and 2 Ag at 3.00 to 3.12 Å, where Tm had 6 Se at 2.81 to 2.84 Å (of which 2 Se are now 3.33 to 3.66 Å away), and lies 0.7 Å off the site, and one Ag atom has moved 1.3 Å towards the defect's site. At a charge of 0, it has 6 Se at 2.80 to 3.10 Å and 1 Ag at 3.24 Å, where Tm had 6 Se at 2.81 to 2.84 Å.", "At a charge of 0 and −1 a carrier has a wide orbital, which in so small a cell gains up to 0.08 eV too much by exchange with itself, so it may be bound that much less.", "The remaining notes are on the crystal's structure and ground state.", "The crystal lies 5 meV per atom above another structure of this formula, one built by analogy with a form of TmAgTe₂, in space group P-42_1m."], "on_the_method": {"known_error": "This sort of defect wasn't checked systematically, but donors' levels deeper than 0.1 eV were 0.3 eV from measured ones on average, and anion vacancies' 0.5 eV."}}, "run_times": {"this_property": ["Our DFT code, r²SCAN single point (16 atoms, 24 k-points): 23 s on 4 vCPUs (AMD EPYC).", "Our DFT code, HSE06 single point with band energies (16 atoms, 24 k-points, bands at 2 k-points): 3.6 min on 16 vCPUs (AMD EPYC).", "Our DFT code, r²SCAN single point with band energies (16 atoms, 64 k-points, bands at 4 k-points): 29 s on 4 vCPUs (AMD EPYC).", "Our DFT code, r²SCAN DFPT Γ-point phonons, permittivity and Born charges with their ground state (16 atoms, 48 k-points, 960-point k-mesh for the field's response in a reduced basis): 4.7 min on one H100 GPU.", "pydefect, finite-size charge corrections, 26 runs: 1 to 3 s each on 4 vCPUs (AMD EPYC), summing to 65 s.", "Its runs, timed or not, include those on the perfect crystal, and the semilocal search for the defect's structures."]}}